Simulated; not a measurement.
{"formula": "Ag6MgF12", "space_group": "R-3", "property": "orbital make-up of the electronic states", "method": {"name": "r²SCAN, with Löwdin's projections of the states", "program": "our DFT code", "known_error": "In our tests on 61 crystals, our DFT code and VASP agreed within 0.05 eV on a centre and 1 point on a share nine times in ten, but another choice of orbitals often changes a share by 10 to 60% of itself, and typically moves a centre by 0.1 eV, or by 0.3 for an early metal's d and 0.7 for a metal's p."}, "notes": ["Our DFT code projects the states on free atoms' orbitals, made orthogonal by Löwdin's method, and our own script averages over energy, so counts and shares are approximate.", "A shell's centre is the mean energy of the middle 80% of its filled states, over all its element's atoms, and its marks are the means around their 10% and 90% points. Its count includes its share of the bonds, so a formally empty shell has one too.", "What a shell has below the lowest energy that is counted, as in the 2s bands of N, O and F, is left out, so its count can be short.", "Energies are from the Fermi level, and states are counted down to −12 eV. A shell may have gaps between its marks, so its centre is a mean and needn't be a level. Weight in a distant band can pull a mark far out, and the centre too.", "Densities of states are of both spins, and are converged to about 5%, except beside narrow peaks and in dips. Those at the Fermi level are averaged over about 0.1 eV, so beside a steep edge they take in its tail.", "The rest of the states lies in shells that aren't named, such as most elements' outer s, or in no orbital, as between the atoms. Most metals' empty p shells aren't projected on, so their neighbours' counts and shares take in part of that weight.", "The remaining notes are on the crystal's structure and ground state.", "Without a U, r²SCAN can turn an insulating oxide or halide with moments into a metal.", "r²SCAN can give a metal moments that are too large, or that the real one lacks, and can choose the wrong order."], "structure": {"cell": {"a": 10.106, "c": 9.085}, "sites": [["Ag", "18f", 0.0547, 0.2565, 0.6573], ["Mg", "3a", 0, 0, 0], ["F", "18f", 0.0199, 0.2389, 0.4095], ["F", "18f", 0.0426, 0.1836, 0.8829]], "relaxed_in": "r²SCAN", "starting_structure": "a calculated one from the Alexandria database"}, "values": {"filled_shells": {"Ag 4d": {"electrons_per_atom": 9.5, "centre_eV": -2.3, "lower_mark_eV": -4.9, "upper_mark_eV": -1.0}, "F 2p": {"electrons_per_atom": 5.7, "centre_eV": -3.94, "lower_mark_eV": -5.6, "upper_mark_eV": -1.5}}, "states_at_the_fermi_level_per_eV_per_atom": 0.34, "mean_states_per_eV_per_atom_in_ranges_from_the_fermi_level": {"−1.5 to 0 eV": 0.74, "−0.3 to 0 eV": 0.29, "0 to 0.3 eV": 0.35, "0 to 1.5 eV": 0.14}, "shares_at_the_fermi_level_percent": {"Ag 4d": 66, "F 2p": 32, "the rest": 2}, "states_at_the_fermi_level_per_eV_per_atom_of_its_element": {"Ag 4d": 0.7, "F 2p": 0.17}}, "ground_state": {"method": "r²SCAN", "program": "our DFT code", "energy_above_hull_meV_per_atom": 25, "magnetic_order": "ferromagnetic"}, "notes_on_the_results": {"notes": ["Within 1.5 eV of the Fermi level the density of states, per eV and atom and averaged over about 0.1 eV, is highest (1.60) at −1.35 eV. It stays above half of that from −2.48 to −0.88 eV, which reaches beyond those 1.5 eV. Within 1.5 eV of the Fermi level it is lowest (0.000) at the upper end of that range."]}, "run_times": {"this_property": ["Our DFT code, r²SCAN single point with density of states (19 atoms, 6×6×6 k-mesh, 11×11×11 k-mesh for the density of states, spin-polarised): 74 s on 16 vCPUs (AMD EPYC)."]}}